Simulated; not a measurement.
{"formula": "TiMnRhPt", "space_group": "F-43m", "property": "magnetic ground state among collinear orders", "method": {"name": "r²SCAN", "program": "dft", "known_error": "On metals of V to Ni other than oxides and halides in our tests, it told rightly whether a magnet has a net moment or is an antiferromagnet in 82 of 96, made strong magnets' net moments 14% too large on average, and gave moments to 13 of 22 that have no magnetic order. Its competing phases and elements may have used any of our builds. Put on one zero, their energies agreed within 0.13 meV per atom in nine of ten, but about one magnetic run in fifty ended in another state."}, "notes": ["The moments are spins alone, and a site's is that within a sphere whose radius is about 0.4 of its atom's shortest bond.", "The values with spin–orbit coupling rest on a further run, with no atom moved and the spins started along c. All the others leave it out.", "Moments that are too large can reverse the polarisation's sign, as they do in iron.", "In our tests r²SCAN made most magnetic metals' net moments too large, a few by over half. A weak moment can be several times too large, and even a large one may not be real."], "caution": "Some of these results are doubtful; see the notes after them.", "values": {"magnetic_order": "ferromagnetic", "kind_of_order_is_decided_in_this_method": false, "net_moment_μB_per_formula_unit": 5.35, "magnetisation_T": 1.05, "site_moments_μB": {"Ti": 0.24, "Mn": 4.07, "Rh": 0.6, "Pt": 0.3}, "spin_polarisation_at_fermi_level_percent": -1, "with_spin_orbit": {"sizes_of_spin_moments_μB": {"Ti": 0.24, "Mn": 4.06, "Rh": 0.61, "Pt": 0.3}, "net_spin_moment_μB_per_formula_unit": 5.34}, "without_it_on_the_same_k_points": {"sizes_of_spin_moments_μB": {"Ti": 0.24, "Mn": 4.07, "Rh": 0.61, "Pt": 0.3}, "net_spin_moment_μB_per_formula_unit": 5.36}, "list_of_orders": [{"order": "parallel spins", "energy_meV_per_magnetic_atom": 0}, {"order": "spins opposed in 2/3 of the Mn–Mn pairs at 4.38 Å and none at 6.20 Å", "energy_meV_per_magnetic_atom": 44}, {"order": "spins opposed in 1/4 of the Mn–Mn pairs at 4.38 Å and half at 6.20 Å", "energy_meV_per_magnetic_atom": 48}, {"order": "spins opposed in 2/3 of the Mn–Mn pairs at 4.38 Å and 1/3 at 6.20 Å", "energy_meV_per_magnetic_atom": 56}]}, "structure": {"cell": {"a": 6.197}, "sites": [["Ti", "4a", 0, 0, 0], ["Mn", "4b", 0.5, 0.5, 0.5], ["Rh", "4c", 0.25, 0.25, 0.25], ["Pt", "4d", 0.75, 0.75, 0.75]], "relaxed_in": "r²SCAN", "starting_structure": "a calculated one from the Alexandria database"}, "ground_state": {"method": "r²SCAN", "program": "dft", "energy_above_hull_meV_per_atom": 57}, "notes_on_the_results": {"notes": ["By their coarse meshes of k-points, the list's energies can be several meV off.", "The polarisation is averaged over about 0.1 eV, and is negative since it favours the minority spin.", "The search of magnetic orders also led to another form, with space group I-4m2 and 14.84 Å³ per atom, which is 5 meV per atom lower. That form is ferromagnetic, with moments of up to 4.05 μB within atomic spheres.", "The magnetic order is undecided, since the lowest states are too close to rank with confidence. One of them has opposed spins and no net moment, and the values are for another.", "This is the lowest state, but for one that is told of below, found from six collinear starts. The list's distances and energies, per Mn, are from rougher runs with fewer k-points, on the structure relaxed from parallel spins. With the two compared states relaxed and with the full k-points, the best other state lies 0.2 meV per Mn lower. That is so slight that parallel spins are shown by convention. The list leaves out further states, from +67 up.", "The best other state, which lay at +44 meV per Mn in the rougher runs, has relaxed into a structure that differs from the ground state's by a strain of up to 5.0%. A start with parallel spins that is relaxed from there ends in another form, 5 meV per atom below the one whose results are given here. So the difference between the orders holds a change of structure, and isn't only a coupling of the spins."]}}